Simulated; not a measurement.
{"formula": "Rb2Hg2Te2Se", "space_group": "C2/m", "property": "refractive index and optical absorption", "method": {"name": "r²SCAN+rVV10 by independent particles, moved to HSE06's gap, without excitons, local fields, phonons or spin–orbit coupling", "program": "dft", "known_error": "In our tests on 54 crystals with direct gaps over 1.2 eV, it missed the refractive index measured below the gap by 3% on average, while Abbe numbers were about a quarter too high, and absorption near the edge was often only half the measured."}, "notes": ["If p, d or f levels of Hg and Te form a band edge, spin–orbit coupling mixes them, which can brighten a weak or forbidden transition, though not one that parity forbids, and can shrink the spread between polarisations.", "The onsets share the error of HSE06's gap. In our tests on 150 semiconductors to which it gave 1 to 4 eV, HSE06 missed the measured gap by 0.3 eV on average, and was up to about 1 eV too narrow in ionic ones.", "Coordinates of k are in the reciprocal axes of the conventional cell.", "The remaining notes are on the crystal's structure and ground state.", "Without spin–orbit coupling, a narrow gap in r²SCAN+rVV10 of a compound of Sb, Te, Hg or Tl can be too wide as well as too narrow.", "With spin–orbit coupling a gap in r²SCAN+rVV10 is usually too narrow, so it needn't be nearer the real one than the gap without."], "caution": "Some of these results are doubtful; see the notes after them.", "values": {"refractive_index_at_long_wavelengths": 2.75, "electronic_permittivity": 7.55, "refractive_index_at_589_nm": 3.06, "refractive_index_at_589_nm_by_polarisation": {"at 15° from a": 2.86, "along b": 2.84, "at 51° from c": 3.46}, "birefringence_at_long_wavelengths": 0.481, "birefringence_at_589_nm": 0.624, "abbe_number": null, "onset_of_direct_absorption_at_1_per_μm_eV": 1.37, "onset_above_band_gap_eV": 0.29, "onset_of_direct_absorption_at_10_per_μm_eV": 1.74, "direct_absorption_at_589_nm_per_μm": 13, "efficiency_of_an_ideal_solar_cell_0.5_μm_thick_by_direct_absorption_percent": 24.1}, "structure": {"cell": {"a": 15.515, "b": 4.642, "c": 8.742, "beta": 126.49}, "sites": [["Rb", "4i", 0.4456, 0, 0.2037], ["Hg", "4i", 0.2008, 0, 0.3008], ["Te", "4i", 0.1766, 0, 0.6288], ["Se", "2a", 0, 0, 0]], "relaxed_in": "r²SCAN+rVV10", "starting_structure": "a calculated one from the Alexandria database"}, "ground_state": {"method": "r²SCAN+rVV10", "program": "dft", "energy_above_hull_meV_per_atom": 41, "magnetic_order": "none"}, "notes_on_the_results": {"notes": ["Every transition is moved up by 0.53 eV, which makes the least direct gap 1.37 eV, as in HSE06. The band gap in HSE06 is 1.08 eV, and without phonons nothing is absorbed between the two.", "The transition across r²SCAN+rVV10's least direct gap, at a point near k = (0.68, 0, 0.25), is weak: its Kane energy 2|p|²/m is 0.55 eV, as a mean over polarisations. The first transition at that point whose mean Kane energy is 1 eV or more lies 1.31 eV higher.", "Some polarisation reaches 1 per μm at 1.37 eV, and at 1.73 eV all of them do, a spread of 0.37 eV. The first polarisation lies along b and the last along c, 90° apart.", "Up to 8 eV, the mean ε₂, smoothed by 0.1 eV, has peaks of 7.8 at 2.6 eV, 6.9 at 3.4 eV and 6.3 at 5.9 eV.", "Light of 589 nm lies above the direct gap, so the index there is the real part of a complex one, which we haven't tested and which can change fast with the wavelength. The mean index rises by 0.0288 from 656 to 486 nm, for an Abbe number of 71.8, which doesn't count, since the crystal absorbs at or near those wavelengths.", "Sunlight (AM1.5G) offers 44.5 mA/cm² above the band gap of 1.08 eV, of which a film 500 nm thick on a mirror, with no reflection at its front, absorbs 33.5 by direct transitions. With only the radiative loss of a perfect absorber with that gap, a film's efficiency would be 24.1%.", "Spin–orbit coupling, which is left out, narrows the least direct gap by 0.19 eV, and may move the onsets by as much."]}, "run_times": {"this_property": ["HSE06 single point with band energies (7 atoms, 72 k-points, bands at 7 k-points): 41 s on 16 vCPUs (Intel Xeon).", "r²SCAN+rVV10 single point with independent-particle optics (7 atoms, 135 k-points, 97 bands, k·p interpolation between the k-points): 79 s on 4 vCPUs (Intel Xeon).", "r²SCAN+rVV10 single point with independent-particle optics (7 atoms, 135 k-points, 1 k-point for the optics, 13 empty bands): 51 s on 4 vCPUs (Intel Xeon).", "Together these used 20 vCPU-minutes."]}}